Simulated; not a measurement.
{"formula": "Sr2Cu4GaSn3", "space_group": "P-4m2", "property": "Mössbauer parameters", "of": {"nucleus": "119Sn"}, "method": {"name": "r²SCAN", "program": "dft", "known_error": "In our tests its isomer shifts missed 27 measured ones by 0.12 mm/s on average, and its splittings were typically a quarter off, and too large for tin(II)."}, "notes": ["The parameters are for atoms at rest. Velocities are for the γ ray of 23.87 keV. The splitting has the sign of eQVzz, for the excited level's tabulated quadrupole moment Q of −132 mb (Stone, IAEA, INDC(NDS)-0833, 2021). A site's number counts its element's sites in the structure's order.", "The isomer shift is against CaSnO₃ or SnO₂, from the density at the nucleus by a straight line that is fitted to the measured shifts of 27 sites. How well it ranks similar crystals hasn't been tested.", "Spin–orbit coupling is left out, which can move the gradients at and beside Sn. In our tests it moved some heavy elements' by next to nothing, and Bi's in Bi₂Se₃ by over half."], "values": {"sites": {"Sn1": {"isomer_shift_mm_per_s": 1.89, "quadrupole_splitting_mm_per_s": 1.04, "Vzz_1e21_V_per_m2": -12.5, "asymmetry": 0, "Vzz_axis": "along c"}, "Sn2": {"isomer_shift_mm_per_s": 1.85, "quadrupole_splitting_mm_per_s": -0.34, "Vzz_1e21_V_per_m2": 4.03, "asymmetry": 0.16, "Vzz_axis": "along c (towards a neighbouring Cu)"}}, "mean_isomer_shift_mm_per_s": 1.87}, "structure": {"cell": {"a": 4.453, "c": 10.7}, "sites": [["Sr", "2g", 0, 0.5, 0.2483], ["Cu", "1a", 0, 0, 0], ["Cu", "1b", 0.5, 0.5, 0], ["Cu", "2g", 0, 0.5, 0.6268], ["Ga", "1c", 0.5, 0.5, 0.5], ["Sn", "1d", 0, 0, 0.5], ["Sn", "2g", 0, 0.5, 0.8724]], "relaxed_in": "r²SCAN", "starting_structure": "a calculated one from the Alexandria database"}, "ground_state": {"method": "r²SCAN", "program": "dft", "energy_above_hull_meV_per_atom": 42, "magnetic_order": "none"}, "notes_on_the_results": {"notes": ["By Löwdin's projections, Sn1's valence shell holds 1.37 s and 2.92 p electrons, of which the p orbital along the axis of Vzz holds 1.11 electrons, and the two across it 0.90 each on average; Sn2's valence shell holds 1.42 s and 3.22 p electrons, of which the p orbital along the axis of Vzz holds 1.04 electrons, and the two across it 1.09 each on average. These counts move charge from anions to cations, so they compare only between sites with like neighbours, and to about 0.03 electron. In our tests such counts followed large changes of a gradient, but not always those of about 10%. In a few test crystals an s electron was worth about +3.6 mm/s of shift, and a p electron −0.4."]}, "run_times": {"this_property": ["r²SCAN single point with electric field gradients (10 atoms, 1,960 k-points): 38 s on 16 vCPUs (AMD EPYC).", "r²SCAN single point with electric field gradients (10 atoms, 864 k-points): 79 s on 4 vCPUs (AMD EPYC).", "r²SCAN single point (10 atoms, 432 k-points): 63 s on 4 vCPUs (AMD EPYC).", "Together these used 20 vCPU-minutes."]}}